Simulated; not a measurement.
{"formula": "SrIn", "space_group": "Cmcm", "property": "Bader charges", "method": {"name": "r²SCAN, with Bader's analysis of the density", "program": "our DFT code", "known_error": "In our tests on over 100 crystals, our DFT code's and VASP's mean charges of an element differed by 0.01 e in the median, and by about 0.3 e at most, in perchlorates, where our DFT code's match a calculation with all the electrons."}, "notes": ["A Bader charge is not an oxidation state: in a salt it's usually smaller, and in an alloy it also counts how the atoms share the space.", "Our own script averages the atoms' charges, and gives any maximum of the density on a bond between two like atoms of a non-metal or metalloid to those atoms.", "Electrons between the atoms, as in an electride, count as an atom's unless the density has a maximum there."], "values": {"mean_charges_e": {"Sr": 1.31, "In": -1.31}, "mean_basin_volumes_Å3": {"Sr": 23.5, "In": 47.3}}, "structure": {"cell": {"a": 4.458, "b": 12.791, "c": 4.969}, "sites": [["Sr", "4c", 0, 0.1456, 0.25], ["In", "4c", 0, 0.4289, 0.25]], "relaxed_in": "r²SCAN", "starting_structure": "a calculated one from the Alexandria database"}, "ground_state": {"method": "r²SCAN", "program": "our DFT code", "energy_above_hull_meV_per_atom": 0, "magnetic_order": "none"}, "run_times": {"this_property": ["Our DFT code, r²SCAN single point with Bader charges (4 atoms, 1,536 k-points): 34 s on 4 vCPUs (Intel Xeon)."]}}